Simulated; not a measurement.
{"formula": "Pd(IO3)2", "space_group": "Pbca", "property": "the gap in a hybrid whose exact exchange follows the crystal's screening at every distance", "method": {"name": "a range-separated dielectric-dependent hybrid, starting from the crystal as relaxed in r²SCAN+rVV10", "program": "dft", "run_in": "DD-RSH-CAM with spin–orbit coupling", "in_general": "DD-RSH-CAM (Chen et al., 2018, Phys. Rev. Materials 2, 073803) has full exact exchange at short range, and at long range a share 1/ε∞, by r²SCAN. Elements beyond Ni bring spin–orbit coupling, except beside some lanthanides. Zero-point motion is omitted. On 37 semiconductors without O or Cu, at measured cells, its mean error was 0.16 eV, and plain HSE06's 0.22. Many oxides' gaps are 0.5 to 1 eV too wide. The DFT code gives the permittivity, the screening and the levels. Our own scripts fit the range, and find the band edges, taking levels between the k-mesh's points from a like hybrid of shorter range.", "caveats": ["Where a band edge is made of d levels whose shell isn't full, DD-RSH-CAM's gap can be far too wide: by 1 to 3 eV in the monoxides from MnO to NiO (Liu et al., 2020, J. Phys.: Condens. Matter 32, 015502). In our tests it is 0.7 eV too wide in TiO₂, whose shell is empty, and in LiCoO₂, whose cobalt has no moment, it is 6.5 eV where HSE06 gives 4.2."]}, "notes": ["Where a band edge is made of d levels whose shell isn't full, DD-RSH-CAM's gap can be far too wide: by 1 to 3 eV in the monoxides from MnO to NiO (Liu et al., 2020, J. Phys.: Condens. Matter 32, 015502). In our tests it is 0.7 eV too wide in TiO₂, whose shell is empty, and in LiCoO₂, whose cobalt has no moment, it is 6.5 eV where HSE06 gives 4.2."], "structure": {"cell": {"a": 5.858, "b": 5.947, "c": 14.876}, "sites": [["Pd", "4a", 0, 0, 0], ["I", "8c", 0.0355, 0.076, 0.3482], ["O", "8c", 0.1178, 0.6764, 0.6054], ["O", "8c", 0.1849, -0.0138, 0.4495], ["O", "8c", 0.2429, 0.7216, 0.2853]], "relaxed_in": "r²SCAN+rVV10", "starting_structure": "a measured one from the Crystallography Open Database"}, "values": {"band_gap_by_DD-RSH-CAM_in_eV": 4.27, "excess_of_the_least_direct_gap_over_the_band_gap_by_DD-RSH-CAM_in_eV": 0.12, "electronic_permittivity_by_r²SCAN": 5.24, "inverse_range_of_the_screening_in_Å⁻¹": 1.33}, "notes_on_the_results": {"notes": ["The DFT code calculated the crystal as relaxed in r²SCAN+rVV10, with no atom moved, and made its orbitals self-consistent in the dielectric-dependent hybrid DD-RSH-CAM. Here its share of exact exchange falls from 100% at short range to 19.1% at long range, and the rest is PBE's. The share is half way down when two electrons are 0.36 Å apart.", "The share at long range is the inverse of the electronic permittivity, which by perturbation theory in r²SCAN is 5.24, the mean of the principal values 4.92, 5.37 and 5.44.", "The inverse range, μ = 1.33 Å⁻¹, is fitted to the screening, as calculated at 1180 wavevectors in the random-phase approximation on r²SCAN's bands.", "Band gap in DD-RSH-CAM, with spin–orbit coupling: 4.27 eV, indirect, from the zone-boundary point k = (0.5, 0.5, 0.5) to a point near k = (0, 0.25, 0). The least direct gap is 4.39 eV, at a point near k = (0, 0.25, 0). Without the coupling the band gap is 4.31 eV. The change that the coupling makes was found on a coarser k-mesh. Here k is in the reciprocal axes of the conventional cell."]}, "run_times": {"this_calculation": ["r²SCAN DFPT permittivity and Born charges with their ground state (36 atoms, 32 k-points, further k-points of its own for the field's response): 4.2 min on 16 vCPUs (Intel Xeon).", "RPA@r²SCAN dielectric matrix at one q-point with its ground state (36 atoms, 2 k-points, 2,162 empty bands, 100 eV screening cutoff): 3.2 min on 16 vCPUs (Intel Xeon).", "DD-RSH-CAM single point (36 atoms, 36 k-points): 3.8 min on 32 vCPUs (AMD EPYC).", "DD-RSH-CAM single point (36 atoms, 8 k-points): 2.5 min on 16 vCPUs (Intel Xeon).", "DD-RSH-CAM's screened stand-in single point with band energies (36 atoms, 36 k-points, bands at 7 k-points): 18 min on 32 vCPUs (Intel Xeon).", "DD-RSH-CAM's screened stand-in single point with band energies (36 atoms, 8 k-points, bands at 7 k-points): 3.2 min on 16 vCPUs (AMD EPYC).", "r²SCAN+SOC single point with band energies (36 atoms, 12 k-points, with a search for the band edges over many further k-points): 90 s on 16 vCPUs (Intel Xeon).", "DD-RSH-CAM+SOC single point (36 atoms, 8 k-points): 13 min on 32 vCPUs (Intel Xeon).", "DD-RSH-CAM's screened stand-in+SOC single point with band energies (36 atoms, 8 k-points, bands at 3 k-points): 28 min on 8 vCPUs (AMD EPYC).", "Together these used 26 vCPU-hours."]}}